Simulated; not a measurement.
{"material": "amorphous SiO₂/largely crystalline HfO₂ with an oxide layer of 75% Sn and 25% Sr", "family": "dipole layers between amorphous silica and largely crystalline hafnia", "design": {"dopant": "Sr", "codopant": "Sn", "share": 75}, "added_cations_1e14_per_cm2": {"Sn": 5.44, "Sr": 1.81}, "method": "Learned potentials made this structure. NEP89 quenched the two films, and PET-MAD relaxed them, and then, with every mass set to 25 u, melted the middle of the stack at 5000 K, held it at 3200 K for 4.5 ps, cooled it to 1400 K in 9 ps and then to 100 K, and relaxed it. r²SCAN at 500 eV (PAW, Γ point, dipole correction) then relaxed it for up to 12 steps, towards 0.12 eV/Å. Atoms tagged 0 stayed where the potentials put them, and those tagged 2 moved as one body. The undoped stacks' and crystalline oxides' values were calculated beforehand in the DFT code, with the same PAW files. A threshold shift is the vacuum step of a blank, which is the same stack with a layer of HfO₂, less this stack's.", "check_against_measurements": "This method missed its check: for six elements, differences between mean shifts were 0.32 V off, where 0.25 was allowed and predicting no change gives 0.44. That supports a large change's direction, and not its size. The other quantities are unchecked. No measured shift was compared for Sn. Measured with Sr alone, in other stacks: the most negative of five caps of unknown dose (Kirsch et al., Applied Physics Letters, 2008), whose shifts were 0.25 to 0.6 V in size (Sivasubramani et al., VLSI Symposium 2007).", "limits": "There is no silicon channel, gate metal or fixed charge, and the layer was put at the interface by hand. The potentials have no explicit long-range electrostatics. PET-MAD's energies favour large dipoles more than r²SCAN's do, so it probably exaggerates differences between layers. The slab's free faces can set its gap. The melt's height is fixed by an assumed volume for each oxide, which the added thickness mostly repeats.", "note": "This is one small glass. Its step scatters from glass to glass by 0.6 to 1.2 V, depending on the layer, so only the mean of many is a prediction. A state's shares are as the DFT code divides it among the atoms, and another division would give other shares.", "zero_of_the_shifts": "The blank only adds HfO₂ to HfO₂, which should shift nothing, yet its vacuum step lies 0.26 ± 0.05 V from that of the stack with no layer, for an unknown cause. So the zero of these shifts is unsure by about that much, and those from the blank were mostly more negative than the measured ones.", "threshold_shift_of_all_cells_V": {"mean": -0.288, "standard_error": 0.073, "cells": 123, "mean_from_the_stack_with_no_layer": -0.022}, "r2SCAN": {"vacuum_step_hafnia_less_silica_eV": -0.28, "slab_gap_eV": 2.593, "highest_filled_state_shares": {"Si": 0.05, "O": 0.94, "Hf": 0.0, "Sn": 0.0, "Sr": 0.01}, "lowest_empty_state_shares": {"Si": 0.02, "O": 0.59, "Hf": 0.07, "Sn": 0.31, "Sr": 0.01}, "threshold_shift_V": -0.116, "largest_force_left_eV_per_angstrom": 0.103, "dopants": {"Sn": {"effective_coordination_number": 5.17, "oxygen_bond_angstrom": 2.044, "share_of_its_oxygens_on_Si": 0.2, "share_of_its_oxygens_on_Hf": 0.84}, "Sr": {"effective_coordination_number": 6.62, "oxygen_bond_angstrom": 2.59, "share_of_its_oxygens_on_Si": 0.43, "share_of_its_oxygens_on_Hf": 0.64}}, "Si_O_Si_bridges": 43, "oxygens_on_one_Si": 10, "O_O_bonds": 0}, "structure_from_the_learned_potentials": {"cell_angstrom": [10.5, 10.5, 30.0], "elements": "Si O O Si Si Si Si O O Si Si O Si O O O O O O Si O O Si O O O O Si O Si O Si O O O O O O Si O O O Si O Si O Si Si O Si O Si Si O O Si O O O O O O O Si O Si O O O O O O O O O O Hf O O O O O O Hf Hf O Hf Hf Hf Hf O Hf O O Hf Hf Hf O O O O O O Hf Hf O O O O O O O Hf O O Hf O O O O O Hf O Hf O O O O O O O Hf O Hf O Hf Hf O O O Hf O Hf Hf Sn O Sn Sn Sn O O Sr O O O O O O Sr Sn Sn O O O O O", "tags": "1110011111001010100011011001101010001010101110000111001010011011011101011112112112111111121112112111212211211121221112212111221212211211211122111111111111111111111111", "positions_angstrom": [[2.145, 3.497, 15.362], [4.189, 4.388, 10.485], [1.824, 8.605, 10.665], [3.596, 3.694, 6.506], [5.059, 10.08, 8.326], [4.488, 5.751, 11.252], [2.179, 4.635, 12.562], [9.876, 9.403, 12.12], [1.24, 0.711, 11.568], [9.132, 8.119, 12.845], [6.963, 6.134, 8.094], [6.933, 4.547, 8.384], [10.211, 0.24, 11.183], [4.485, 0.013, 5.116], [5.392, 7.75, 13.507], [4.47, 0.942, 7.63], [1.539, 4.547, 14.106], [0.477, 1.61, 7.773], [4.698, 9.013, 7.178], [1.615, 8.083, 6.965], [3.698, 5.352, 12.729], [10.312, 5.849, 9.242], [4.222, 6.594, 6.459], [10.188, 3.618, 10.768], [7.662, 3.45, 10.717], [10.227, 4.294, 7.116], [6.672, 10.283, 8.493], [3.375, 8.591, 10.565], [2.087, 3.123, 12.147], [5.058, 1.201, 6.113], [8.882, 3.728, 12.982], [3.952, 9.093, 5.715], [10.019, 10.481, 9.615], [4.401, 7.62, 5.178], [2.312, 8.982, 5.756], [0.42, 6.954, 6.893], [10.184, 7.163, 13.624], [8.428, 6.353, 7.391], [4.203, 3.094, 9.508], [5.656, 6.439, 7.202], [8.376, 7.224, 11.737], [4.059, 3.789, 8.054], [2.563, 1.676, 11.638], [3.236, 1.953, 10.171], [7.088, 3.187, 9.25], [4.502, 2.638, 5.662], [7.608, 0.792, 7.594], [0.862, 3.185, 7.59], [8.03, 2.126, 8.465], [6.934, 7.282, 11.002], [9.176, 1.397, 11.655], [0.603, 4.725, 10.098], [9.959, 5.845, 7.632], [2.048, 3.235, 6.49], [6.374, 8.769, 11.381], [10.395, 0.1, 8.027], [6.989, 7.088, 9.406], [1.39, 3.783, 9.017], [3.802, 5.15, 5.858], [4.23, 9.584, 9.594], [3.547, 0.285, 15.629], [8.996, 0.065, 7.165], [6.988, 5.677, 14.335], [5.387, 9.111, 12.651], [0.916, 9.347, 7.766], [8.952, 3.01, 11.571], [5.678, 2.455, 9.512], [3.95, 7.041, 10.481], [6.688, 1.162, 6.278], [1.441, 5.434, 11.35], [2.917, 7.122, 7.374], [6.049, 6.002, 11.544], [3.989, 5.398, 20.268], [9.837, 2.044, 19.808], [0.175, 6.519, 17.034], [6.885, 0.391, 24.884], [3.054, 1.429, 19.446], [0.343, 6.139, 19.819], [8.815, 6.168, 23.244], [9.237, 7.718, 21.167], [0.496, 9.272, 20.0], [10.079, 4.127, 22.503], [4.846, 0.701, 18.491], [7.725, 8.326, 18.282], [10.008, 0.24, 18.905], [7.746, 3.706, 18.211], [1.534, 0.252, 16.277], [5.251, 7.042, 20.403], [0.319, 2.436, 21.51], [5.412, 5.968, 23.754], [8.007, 10.194, 19.286], [5.703, 2.44, 21.927], [1.549, 0.807, 18.211], [3.725, 9.559, 23.712], [6.065, 10.388, 20.109], [10.466, 6.092, 21.847], [7.751, 7.746, 22.538], [1.839, 3.625, 19.856], [1.414, 2.104, 15.429], [7.272, 9.459, 16.449], [6.797, 4.969, 24.728], [6.972, 6.605, 19.132], [0.517, 7.668, 23.008], [5.645, 10.01, 23.694], [0.806, 7.643, 18.563], [6.49, 8.598, 21.067], [7.559, 2.834, 22.794], [6.27, 6.228, 21.927], [6.368, 1.995, 19.959], [3.728, 7.817, 21.407], [2.137, 2.631, 22.629], [4.053, 2.683, 20.766], [2.889, 0.702, 22.456], [6.21, 8.038, 23.864], [2.81, 6.597, 18.171], [6.91, 5.305, 17.519], [7.73, 6.962, 16.688], [6.53, 0.423, 22.076], [4.771, 4.254, 22.73], [9.497, 4.448, 15.652], [3.658, 6.699, 24.256], [3.058, 4.228, 21.71], [0.294, 9.847, 14.938], [6.607, 7.543, 15.035], [8.693, 9.425, 23.155], [10.037, 0.959, 22.599], [9.669, 8.71, 17.964], [9.049, 2.555, 24.833], [6.0, 2.978, 13.65], [1.985, 5.794, 22.221], [4.605, 1.445, 23.28], [5.828, 2.626, 17.992], [4.053, 0.121, 20.83], [8.327, 1.083, 23.714], [6.437, 3.847, 16.073], [10.357, 9.344, 21.972], [8.451, 4.21, 23.929], [9.882, 0.681, 16.971], [1.622, 1.02, 20.817], [4.901, 8.418, 16.0], [2.608, 7.826, 23.012], [1.603, 9.758, 22.76], [0.275, 5.995, 15.183], [8.053, 3.398, 14.707], [3.252, 7.34, 16.351], [5.216, 4.612, 18.225], [3.163, 4.637, 18.542], [5.211, 10.121, 16.857], [4.781, 1.446, 14.313], [3.504, 1.149, 12.81], [3.694, 2.768, 17.989], [10.218, 3.962, 18.144], [3.885, 9.162, 12.048], [5.838, 1.416, 16.215], [2.056, 7.034, 14.855], [4.821, 6.047, 15.863], [2.101, 8.851, 17.161], [3.707, 3.297, 14.912], [1.695, 8.847, 13.099], [8.89, 10.278, 15.435], [5.246, 4.641, 14.519], [8.163, 8.69, 14.069], [5.792, 10.353, 13.602], [5.695, 8.869, 18.605], [8.364, 1.506, 14.758], [1.917, 4.452, 16.653]]}, "structure_after_r2SCAN": {"cell_angstrom": [10.5, 10.5, 30.0], "elements": "Si O O Si Si Si Si O O Si Si O Si O O O O O O Si O O Si O O O O Si O Si O Si O O O O O O Si O O O Si O Si O Si Si O Si O Si Si O O Si O O O O O O O Si O Si O O O O O O O O O O Hf O O O O O O Hf Hf O Hf Hf Hf Hf O Hf O O Hf Hf Hf O O O O O O Hf Hf O O O O O O O Hf O O Hf O O O O O Hf O Hf O O O O O O O Hf O Hf O Hf Hf O O O Hf O Hf Hf Sn O Sn Sn Sn O O Sr O O O O O O Sr Sn Sn O O O O O", "tags": "1110011111001010100011011001101010001010101110000111001010011011011101011112112112111111121112112111212211211121221112212111221212211211211122111111111111111111111111", "positions_angstrom": [[2.152, 3.735, 15.33], [4.246, 4.458, 10.467], [1.814, 8.665, 10.682], [3.596, 3.694, 6.506], [5.059, 10.08, 8.326], [4.504, 5.825, 11.246], [2.179, 4.756, 12.536], [9.881, 9.515, 12.118], [1.22, 0.824, 11.561], [9.132, 8.255, 12.86], [6.963, 6.134, 8.094], [6.933, 4.547, 8.384], [10.197, 0.339, 11.175], [4.485, 0.013, 5.116], [5.416, 7.917, 13.522], [4.47, 0.942, 7.63], [1.528, 4.736, 14.062], [0.477, 1.61, 7.773], [4.698, 9.013, 7.178], [1.615, 8.083, 6.965], [3.691, 5.464, 12.696], [10.3, 5.857, 9.234], [4.222, 6.594, 6.459], [10.207, 3.644, 10.776], [7.668, 3.508, 10.704], [10.227, 4.294, 7.116], [6.672, 10.283, 8.493], [3.364, 8.642, 10.573], [2.113, 3.228, 12.177], [5.058, 1.201, 6.113], [8.876, 3.864, 12.959], [3.952, 9.093, 5.715], [10.014, 10.526, 9.616], [4.401, 7.62, 5.178], [2.312, 8.982, 5.756], [0.42, 6.954, 6.893], [10.199, 7.333, 13.652], [8.428, 6.353, 7.391], [4.223, 3.141, 9.523], [5.656, 6.439, 7.202], [8.372, 7.342, 11.768], [4.059, 3.789, 8.054], [2.549, 1.776, 11.655], [3.24, 2.027, 10.197], [7.093, 3.193, 9.249], [4.502, 2.638, 5.662], [7.608, 0.792, 7.594], [0.862, 3.185, 7.59], [8.03, 2.126, 8.465], [6.94, 7.356, 11.007], [9.149, 1.476, 11.665], [0.608, 4.746, 10.084], [9.959, 5.845, 7.632], [2.048, 3.235, 6.49], [6.364, 8.849, 11.341], [10.395, 0.1, 8.027], [6.996, 7.089, 9.414], [1.39, 3.783, 9.017], [3.802, 5.15, 5.858], [4.213, 9.618, 9.585], [3.561, 0.481, 15.619], [8.996, 0.065, 7.165], [7.002, 5.857, 14.368], [5.398, 9.245, 12.617], [0.916, 9.347, 7.766], [8.946, 3.09, 11.578], [5.683, 2.468, 9.529], [3.956, 7.103, 10.464], [6.688, 1.162, 6.278], [1.445, 5.499, 11.296], [2.917, 7.122, 7.374], [6.052, 6.098, 11.584], [4.041, 5.79, 20.265], [9.923, 2.361, 19.805], [0.208, 6.814, 17.043], [6.955, 0.775, 24.878], [3.094, 1.786, 19.434], [0.392, 6.467, 19.827], [8.884, 6.552, 23.238], [9.309, 8.101, 21.166], [0.564, 9.626, 19.987], [10.149, 4.511, 22.496], [4.896, 1.022, 18.474], [7.756, 8.639, 18.27], [10.042, 0.567, 18.896], [7.858, 3.978, 18.218], [1.547, 0.502, 16.27], [5.315, 7.423, 20.406], [0.381, 2.81, 21.517], [5.482, 6.352, 23.747], [8.025, 10.547, 19.221], [5.768, 2.82, 21.915], [1.593, 1.113, 18.188], [3.795, 9.943, 23.706], [6.124, 10.75, 20.11], [10.53, 6.469, 21.859], [7.821, 8.13, 22.532], [1.912, 3.968, 19.813], [1.427, 2.34, 15.425], [7.288, 9.722, 16.439], [6.867, 5.353, 24.722], [7.032, 6.925, 19.149], [0.587, 8.052, 23.002], [5.715, 10.394, 23.687], [0.849, 7.956, 18.561], [6.573, 8.972, 21.053], [7.628, 3.218, 22.788], [6.331, 6.614, 21.923], [6.419, 2.338, 19.937], [3.802, 8.213, 21.402], [2.206, 3.015, 22.622], [4.115, 3.065, 20.747], [2.959, 1.086, 22.45], [6.28, 8.422, 23.858], [2.844, 6.861, 18.138], [6.998, 5.573, 17.6], [7.754, 7.226, 16.7], [6.6, 0.807, 22.07], [4.84, 4.638, 22.724], [9.53, 4.684, 15.652], [3.728, 7.083, 24.25], [3.135, 4.614, 21.719], [0.29, 10.088, 14.932], [6.625, 7.75, 15.053], [8.763, 9.809, 23.149], [10.107, 1.343, 22.593], [9.695, 8.986, 17.998], [9.119, 2.939, 24.827], [5.991, 3.186, 13.662], [2.055, 6.178, 22.215], [4.675, 1.829, 23.274], [5.893, 2.899, 17.946], [4.119, 0.51, 20.822], [8.397, 1.467, 23.708], [6.468, 4.076, 16.13], [10.431, 9.723, 21.98], [8.521, 4.594, 23.923], [9.901, 0.922, 16.953], [1.696, 1.407, 20.819], [4.948, 8.647, 16.026], [2.678, 8.21, 23.005], [1.673, 10.142, 22.754], [0.341, 6.209, 15.226], [8.082, 3.663, 14.712], [3.278, 7.59, 16.32], [5.311, 4.869, 18.296], [3.264, 4.952, 18.562], [5.207, 10.372, 16.874], [4.802, 1.62, 14.283], [3.467, 1.231, 12.841], [3.745, 3.096, 17.937], [10.312, 4.272, 18.164], [3.887, 9.246, 12.035], [5.836, 1.631, 16.165], [2.098, 7.262, 14.829], [4.817, 6.262, 15.876], [2.132, 9.109, 17.144], [3.71, 3.506, 14.897], [1.698, 9.048, 13.11], [8.895, 10.527, 15.419], [5.258, 4.827, 14.572], [8.171, 8.874, 14.069], [5.799, 10.528, 13.518], [5.697, 9.169, 18.633], [8.355, 1.756, 14.768], [1.912, 4.753, 16.568]]}, "run_times": ["melt and quench of 2 cells with the learned potential PET-MAD, 64 runs (166 atoms): 2,169 to 5,450 s each on 4 vCPUs (AMD EPYC, Intel Xeon).", "r²SCAN relaxation, 127 runs (166 atoms): 110 to 1,096 s each on 16 vCPUs (AMD EPYC, Intel Xeon).", "HSE06 single point, 4 runs (166 atoms): 696 to 1,161 s each on 16 vCPUs (Intel Xeon)."]}